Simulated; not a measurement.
{"formula": "CaSiO3", "space_group": "C2/c", "property": "point defect", "of": {"defect": "F on O's site", "site": ["O", "8f", 0.2293, 0.3989, 0.3876]}, "method": {"name": "HSE06 supercell at one k-point, with the atoms held where r²SCAN left them after a search in PBEsol, and corrected for its size", "program": "VASP 6.6.1, with our DFT code for the band gap and the permittivities, and pydefect 0.10.1 for the correction", "known_error": "Twenty donors' levels were 0.13 eV from measured ones on average, but the eight deeper than 0.1 eV were 0.3 off and the worst 1.2."}, "notes": ["Only the nearest neighbours are listed, so longer bonds may be left out.", "The remaining notes are on the crystal's structure and ground state.", "A real form can lie above another if it is made at high pressure or temperature. DFT can also misrank two forms, as r²SCAN puts rutile above anatase, and hcp Co above bcc.", "The gap in r²SCAN is typically 20 to 30% too narrow, by our tests."], "caution": "Some of these results are doubtful; see the notes after them.", "structure": {"cell": {"a": 11.806, "b": 6.846, "c": 10.513, "beta": 111.26}, "sites": [["Ca", "4c", 0.25, 0.25, 0], ["Ca", "8f", 0.0869, 0.2407, 0.499], ["Si", "4e", 0, 0.8407, 0.25], ["Si", "8f", 0.1281, 0.4528, 0.2447], ["O", "4e", 0, 0.3581, 0.25], ["O", "8f", 0.0499, 0.0558, 0.8948], ["O", "8f", 0.1116, 0.3061, 0.7477], ["O", "8f", 0.1277, 0.4043, 0.096], ["O", "8f", 0.2293, 0.3989, 0.3876]], "relaxed_in": "r²SCAN", "starting_structure": "a measured one from the Crystallography Open Database"}, "values": {"host_band_gap_eV": 6.54, "stable_charges": [1, -1], "transition_levels": [{"charges": "+1/-1", "above_valence_band_eV": 5.03, "below_conduction_band_eV": 1.52}]}, "ground_state": {"method": "r²SCAN", "program": "our DFT code", "energy_above_hull_meV_per_atom": 17, "magnetic_order": "none"}, "notes_on_the_results": {"notes": ["Charges from +1 to −1 were calculated, in a supercell of 90 atoms whose images lie 10.5 Å apart. There, at one mean-value k-point, away from Γ, VASP relaxed 13 defect structures with PBEsol, and then, with r²SCAN, the best at each charge that the defect held. A relaxation stops, often at its first step in the second functional, once it is predicted to gain under 4 meV more in the first or 8 meV in the second, and that gain is counted. One that runs out of steps may have up to 50 meV left. The size correction (after Kumagai and Oba) uses a static permittivity of 7.6 to 10.4 by axis. Of three sites it is on the one that is lowest at a charge of +1, by 0.04 and 1.49 eV in PBEsol. Its other charges were started only there, and on another site its levels may differ. Of the five sites that O has, only three were calculated.", "VASP then ran HSE06 on three of the defect's structures and on the perfect cell, with the atoms held. Those are the states that were stable in r²SCAN or might become so, and the hybrid hasn't tested any other charge. The valence-band top is the perfect cell's highest level, moved by r²SCAN's step from its k-point to the true top, and the gap of 6.5 eV is HSE06's by our DFT code.", "As the Fermi level rises through the gap, the defect's charge goes from +1 to −1. (+1/−1) lies 5.03 eV above the valence-band top and 1.52 eV below the conduction-band bottom. It takes more than one electron at once (negative U), and there the charge 0 lies 0.60 eV higher.", "Counting from the valence-band top, the study from r²SCAN's energies, in the same gap, has (+1/−1) at 4.97 eV.", "At a charge of +1, it has 1 Si at 1.62 Å and 1 Ca at 2.36 Å, where O had 1 Si at 1.59 Å and 1 Ca at 2.27 Å, and lies 0.4 Å off the site. At a charge of −1, it has 3 Ca at 2.27 to 2.30 Å and 3 O at 2.60 to 2.74 Å, where O had 1 Si at 1.59 Å and 1 Ca at 2.27 Å (of which 1 Si is now 2.85 Å away), and lies 1.4 Å off the site.", "HSE06 often makes so wide a gap too narrow, by a few tenths of an eV or, in the widest, by over 2 eV, so levels may lie further from one edge or both than is given, and one just inside the true gap may be missed.", "The remaining notes are on the crystal's structure and ground state.", "The crystal lies 17 meV per atom above another structure of this formula, a measured one (COD 9005777) in space group P-1."]}, "run_times": {"this_property": ["Our DFT code, r²SCAN single point (30 atoms, 24 k-points): 11 s on 4 vCPUs (AMD EPYC).", "Our DFT code, HSE06 single point with band energies (30 atoms, 15 k-points, bands at 1 k-point): 64 s on 16 vCPUs (AMD EPYC).", "Our DFT code, r²SCAN single point with band energies (30 atoms, 63 k-points, bands at 4 k-points): 11 s on 16 vCPUs (AMD EPYC).", "Our DFT code, r²SCAN DFPT Γ-point phonons, permittivity and Born charges with their ground state (30 atoms, 24 k-points, further k-points of its own for the field's response): 6 s on one H100 GPU.", "pydefect, finite-size charge corrections, 14 runs: 2 to 3 s each on 4 vCPUs (AMD EPYC), summing to 33 s.", "Its runs, timed or not, include those on the perfect crystal, and the semilocal search for the defect's structures."]}}